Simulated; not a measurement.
{"formula": "RbKUO4", "space_group": "I4mm", "property": "effective masses", "method": {"name": "r²SCAN without spin–orbit coupling or phonons, as the bare bands' conductivity masses, averaged over each edge's carriers at 300 K", "program": "The DFT code and BoltzTraP2 26.3.1"}, "notes": ["A carrier's mass is the harmonic mean over directions.", "The distance to the next band is the least at one k-point, among the states within 0.1 eV of the edge.", "A density-of-states mass gives the effective density of states at 300 K, and can lie under the conductivity mass where a band isn't parabolic.", "Values are capped at 50 mₑ. A heavier mass is only rough, and the interpolation's noise can make it far too light.", "In reality an actinide's 5f bands are much changed by spin–orbit coupling and by correlation, which are left out, so the figures for any edge that is made of them are only a rough guide.", "Coordinates of k are in the reciprocal axes of the conventional cell.", "The remaining notes are on the crystal's structure and ground state.", "Where empty 5f levels set the gap, that in r²SCAN can be far narrower than a hybrid functional's, and we haven't tested it against measurement.", "With spin–orbit coupling a gap in r²SCAN is usually too narrow, so it needn't be nearer the real one than the gap without."], "caution": "Some of these results are doubtful; see the notes after them.", "values": {"electron_mass_mₑ": "over 50", "electron_masses_by_direction_mₑ": {"in the ab plane": "over 50", "along c": "over 50"}, "electron_density_of_states_mass_mₑ": 35, "effective_density_of_conduction_states_at_300_K_per_cm3": 5.3e+21, "conduction_bottom_at": "zone-boundary point k = (0.5, 0.5, 0)", "distance_to_the_next_conduction_band_eV": 0.1, "hole_mass_mₑ": 4.2, "hole_masses_by_direction_mₑ": {"in the ab plane": 3.7, "along c": 5.7}, "hole_density_of_states_mass_mₑ": 3.8, "effective_density_of_valence_states_at_300_K_per_cm3": 1.9e+20, "valence_top_at": "zone-boundary point k = (0, 0, 1)", "distance_to_the_next_valence_band_eV": 0.22}, "structure": {"cell": {"a": 4.352, "c": 13.611}, "sites": [["Rb", "2a", 0, 0, 0], ["K", "2a", 0, 0, 0.3031], ["U", "2a", 0, 0, 0.6546], ["O", "2a", 0, 0, 0.5125], ["O", "2a", 0, 0, 0.7959], ["O", "4b", 0, 0.5, 0.1563]], "relaxed_in": "r²SCAN", "starting_structure": "a calculated one from the Alexandria database"}, "ground_state": {"method": "r²SCAN", "program": "dft", "energy_above_hull_meV_per_atom": 4, "magnetic_order": "none"}, "notes_on_the_results": {"notes": ["Electrons, whose edge lies at the zone-boundary point k = (0.5, 0.5, 0): 92 mₑ in the ab plane and 11000 along c, with a harmonic mean of 140. Their density-of-states mass, with all bands and valleys, is 35.5 mₑ. At the edge's own wavevector, the next band lies 0.10 eV higher. Among the states within 0.1 eV of the edge, that vertical distance is no smaller."], "on_the_method": {"known_error": "We have no test on bands as narrow as its electrons' and holes', whose masses depend strongly on the functional, and whose real carriers often hop as small polarons."}}, "run_times": {"this_property": ["r²SCAN single point with band energies, 4 runs (7 atoms, 64 k-points): from 10 s (bands at 1 k-point) to 35 s (bands at 145 k-points) on 4 vCPUs (Intel Xeon), summing to 71 s.", "r²SCAN single point with band energies, 2 runs (7 atoms, 64 k-points, bands at 320 k-points): 18 to 25 s each on 16 vCPUs (Intel Xeon).", "BoltzTraP2, band interpolation and Boltzmann transport (7 atoms, 7 bands, 188 irreducible k-points): 5 s on 4 vCPUs (AMD EPYC).", "Together these used 17 vCPU-minutes."]}}